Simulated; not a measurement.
{"formula": "Rb2NaCoF6", "space_group": "Immm", "property": "relaxed structure and formation energy", "method": {"name": "r²SCAN+U (U = 2.3 eV on Co)", "program": "dft", "known_error": "On oxides and halides with a U in our tests, it missed measured formation enthalpies by 0.03 eV per atom and volumes by 1% on average. Its competing phases and elements may have used one too. Put on one zero, their energies agreed within 0.13 meV per atom in nine of ten, but about one magnetic run in fifty ended in another state."}, "notes": ["A learned potential took the relaxation's first steps, and DFT finished it. No distortion of lower symmetry was looked for, except any that an order of spins or orbitals brings, so the crystal may be unstable against one.", "The hull is built from a list of measured and predicted phases of these elements, in the same method. Most of those were relaxed by a learned potential and then loosely by DFT, which in a few left the potential's cell as it was.", "The energies of the metals with a U, and of O₂, F₂ and Cl₂, each have a shift that is fitted to measured formation enthalpies.", "In our tests on fluorides of Cr and Co, the method favoured the metal's higher valence by about 0.2 eV per metal atom, which bears on the energy above the hull.", "A label such as F1 counts that element's sites, in the structure's order.", "The formation energy is relative to bcc Rb, bcc Na, Co's fitted energy and F₂'s fitted energy.", "Our list of phases has no other structure of this formula, so none was compared.", "Its gap is called direct or indirect in the zone of the magnetic cell, which is twice as large as the crystal's primitive cell and folds its bands.", "In our tests on five chlorides and bromides, the gap in r²SCAN with a U was up to 1.5 eV too narrow. We have tested no fluoride, whose gap may be several eV too narrow.", "r²SCAN+U can choose the wrong magnetic order, or give one to a crystal that really has none.", "With a U, an order of the d orbitals can distort a crystal far more than it really does."], "caution": "Some of these results are doubtful; see the notes after them.", "structure": {"cell": {"a": 5.897, "b": 5.955, "c": 8.448}, "sites": [["Rb", "4i", 0, 0, 0.2508], ["Na", "2b", 0, 0.5, 0.5], ["Co", "2d", 0.5, 0, 0.5], ["F", "4j", 0.5, 0, 0.269], ["F", "8n", 0.2262, 0.2697, 0]], "relaxed_in": "r²SCAN+U (U = 2.3 eV on Co)", "before_relaxation": {"source": "a calculated one from the Materials Project", "space_group": "Fm-3m", "cell": {"a": 8.466}, "sites": [["Rb", "8c", 0.25, 0.25, 0.25], ["Na", "4a", 0, 0, 0], ["Co", "4b", 0.5, 0.5, 0.5], ["F", "24e", 0.2772, 0, 0]]}}, "values": {"formation_energy_eV_per_atom": -2.779, "energy_above_hull_meV_per_atom": 0, "band_gap_eV": 2.48, "gap_is_direct": true, "least_direct_gap_eV": 2.48, "density_g_per_cm3": 4.11, "volume_Å3_per_atom": 14.83, "magnetic_order": "antiferromagnetic", "kind_of_order_is_decided_in_this_method": true, "net_moment_μB_per_formula_unit": 0.0, "dimensions_of_bonding": 3, "is_polar": false, "nearest_neighbours_Å": {"Co–F": 1.91, "Na–F": 2.27, "Rb–F": 2.95}, "neighbours": {"Rb": "12 F at 2.95 to 2.99 Å [RbF₁₂ cuboctahedron]", "Na": "6 F (2 at 2.27 and 4 at 2.28 Å) [NaF₆ octahedron]", "Co": "6 F (4 at 1.91 and 2 at 1.95 Å) [CoF₆ octahedron]", "F1": "1 Co at 1.95 Å, 1 Na at 2.27 Å and 4 Rb (2 at 2.95 and 2 at 2.98 Å)", "F2": "1 Co at 1.91 Å, 1 Na at 2.28 Å and 4 Rb (2 at 2.97 and 2 at 2.99 Å)"}, "shortest_distances_of_other_pairs_Å": {"Rb–Co": 3.62, "Rb–Na": 3.63}, "lowest_mixture_of_other_formulas": [{"formula": "Rb2CoF5", "space_group": "P4/mmm", "share_of_atoms": 0.8, "formation_energy_eV_per_atom": -2.669, "structure_is_by_analogy": true}, {"formula": "NaF", "space_group": "Fm-3m", "share_of_atoms": 0.2, "formation_energy_eV_per_atom": -2.962, "structure_is_from": "the Materials Project"}], "energy_above_that_mixture_meV_per_atom": -51}, "notes_on_the_results": {"notes": ["The lowest orders that were compared lie within 1 meV per magnetic atom of each other, so in this method the crystal would order only below about 10 K, if at all, unless other pairs of spins couple more strongly.", "The crystal's structure is within 0.1 Å of space group Fm-3m.", "The crystal's relaxation began in space group Fm-3m with 10 atoms in the primitive cell, and didn't keep that symmetry.", "Through its 6 F, Na shares corners with 6 Co. Through its 6 F, Co shares corners with 6 Na. That count leaves out Rb.", "Occupations of the d shells' natural orbitals, out of 1 for each spin, with U = 2.3 eV on Co: Co, majority 1.00 × 3, 0.99 × 2 and minority 1.00, 0.28, 0.24, 0.11, 0.10.", "The electrons with a U may settle in several states, and this is the lowest that a search found in this cell. The orbitals with a U have less symmetry than the starting structure, and the atoms were free to follow."]}, "run_times": {"relaxation_and_ground_state": ["r²SCAN+U single point, 2 runs (10 atoms, 4×4×4 k-mesh, spin-polarised): 9 to 11 s each on 4 vCPUs (AMD EPYC).", "r²SCAN+U search for the lowest filling of the orbitals, 3 runs (spin-polarised, light settings): from 8 s (20 atoms, 8 k-points) to 1.8 min (10 atoms, 16 k-points) on 4 vCPUs (AMD EPYC), summing to 2.7 min.", "r²SCAN+U single point, 13 runs: from 5 s (10 atoms, 4×4×4 k-mesh, light settings) to 29 s (20 atoms, 108 k-points, spin-polarised, light settings) on 4 vCPUs, summing to 2.5 min.", "r²SCAN+U single point (20 atoms, 108 k-points, spin-polarised, light settings): 7 s on 16 vCPUs (AMD EPYC).", "r²SCAN+U relaxation, 3 runs (10 atoms, 4×4×4 k-mesh): from 12 s (6 steps) to 21 s (spin-polarised, 6 steps) on 4 vCPUs (AMD EPYC), summing to 51 s.", "r²SCAN+U relaxation, 4 runs (spin-polarised): from 8 s (20 atoms, 36 k-points, 6 steps) to 14 s (20 atoms, 150 k-points, 2 steps) on 16 vCPUs (AMD EPYC), summing to 43 s.", "r²SCAN+U single point with band energies, 2 runs (20 atoms, 150 k-points, spin-polarised): 13 s (bands at 19 k-points) and 14 s (bands at 73 k-points) on 16 vCPUs (AMD EPYC).", "Together these used 46 vCPU-minutes."]}}